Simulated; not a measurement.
{"formula": "Co3Ni12Pt", "space_group": "P4/mmm", "property": "orbital make-up of the electronic states", "method": {"name": "r²SCAN, with Löwdin's projections of the states", "program": "our DFT code", "known_error": "In our tests on 61 crystals, our DFT code and VASP agreed within 0.05 eV on a centre and 1 point on a share nine times in ten, but another choice of orbitals often changes a share by 10 to 60% of itself, and typically moves a centre by 0.1 eV, or by 0.3 for an early metal's d and 0.7 for a metal's p."}, "notes": ["Our DFT code projects the states on free atoms' orbitals, made orthogonal by Löwdin's method, and our own script averages over energy, so counts and shares are approximate.", "A shell's centre is the mean energy of the middle 80% of its filled states, over all its element's atoms, and its marks are the means around their 10% and 90% points. Its count includes its share of the bonds, so a formally empty shell has one too.", "Energies are from the Fermi level, and states are counted down to −12 eV. A shell may have gaps between its marks, so its centre is a mean and needn't be a level. Weight in a distant band can pull a mark far out, and the centre too.", "Densities of states are of both spins, and are converged to about 5%, except beside narrow peaks and in dips. Those at the Fermi level are averaged over about 0.1 eV, so beside a steep edge they take in its tail.", "The rest of the states lies in shells that aren't named, such as most elements' outer s, or in no orbital, as between the atoms. Most metals' empty p shells aren't projected on, so their neighbours' counts and shares take in part of that weight.", "These states are calculated without spin–orbit coupling, which would split Pt 5d.", "The remaining notes are on the crystal's structure and ground state.", "r²SCAN puts the magnetic metals Cr, Fe and Co too low in energy beside many of their compounds, so one that has been made can seem unstable, most of all where that element is among its competing phases.", "r²SCAN can give a metal moments that are too large, or that the real one lacks, and can choose the wrong order."], "values": {"filled_shells": {"Co 3d": {"electrons_per_atom": 7.7, "centre_eV": -3.15, "lower_mark_eV": -5.1, "upper_mark_eV": -0.9}, "Ni 3d": {"electrons_per_atom": 8.8, "centre_eV": -2.42, "lower_mark_eV": -4.5, "upper_mark_eV": -0.9}, "Pt 5d": {"electrons_per_atom": 9.1, "centre_eV": -4.01, "lower_mark_eV": -5.9, "upper_mark_eV": -1.0}}, "states_at_the_fermi_level_per_eV_per_atom": 1.09, "mean_states_per_eV_per_atom_in_ranges_from_the_fermi_level": {"−1.5 to 0 eV": 1.48, "−0.3 to 0 eV": 0.89, "0 to 0.3 eV": 1.3, "0 to 1.5 eV": 0.81}, "shares_at_the_fermi_level_percent": {"Ni 3d": 70, "Co 3d": 18, "Pt 5d": 3, "the rest": 8}, "states_at_the_fermi_level_per_eV_per_atom_of_its_element": {"Co 3d": 1.05, "Ni 3d": 1.02, "Pt 5d": 0.53}}, "structure": {"cell": {"a": 3.568, "c": 13.775}, "sites": [["Co", "1a", 0, 0, 0], ["Co", "2g", 0, 0, 0.2448], ["Ni", "1c", 0.5, 0.5, 0], ["Ni", "1d", 0.5, 0.5, 0.5], ["Ni", "2h", 0.5, 0.5, 0.2447], ["Ni", "4i", 0, 0.5, 0.1222], ["Ni", "4i", 0, 0.5, 0.3657], ["Pt", "1b", 0, 0, 0.5]], "relaxed_in": "r²SCAN", "starting_structure": "a calculated one from the Alexandria database"}, "ground_state": {"method": "r²SCAN", "program": "our DFT code", "energy_above_hull_meV_per_atom": 22, "magnetic_order": "ferromagnetic"}, "notes_on_the_results": {"notes": ["Within 1.5 eV of the Fermi level the density of states, per eV and atom and averaged over about 0.1 eV, is highest (2.86) at −1.40 eV. Within 1.5 eV of the Fermi level it is lowest (0.29) at the upper end of that range."]}, "run_times": {"this_property": ["Our DFT code, r²SCAN single point with density of states (16 atoms, 300 k-points, 1,620-point k-mesh for the density of states, spin-polarised): 2.5 min on 16 vCPUs (Intel Xeon)."]}}